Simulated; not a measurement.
{"material": "amorphous In₀.₆La₀.₄O₁.₅ on GaN", "family": "amorphous insulators on GaN and silicon carbide", "design": {"channel": "GaN", "host": "In", "guest": "La", "share": 0.4, "nitrogen": 0}, "what": "one cell of amorphous In₀.₆La₀.₄O₁.₅", "formula": "In25La17O63", "method": "Quenched from the melt with the learned potential PET-MAD, which also gave the vibrations, and relaxed with its cell in r²SCAN (our DFT code). The gap with vibrations is from one snapshot, so its difference from the gap at rest is noisy. A gap is at Γ. It passes over one filled level for every 20 anions, and up to as many empty ones that are spread over fewer than ten atoms. The optical permittivity is from r²SCAN in VASP.", "check_against_measurements": {"summary": "Barriers for holes were compared with 18 photoemission values from three groups, mostly of simple oxides on GaN. A change of insulator within one group's values was 0.63 eV off, against 1.03 eV for predicting no change, but among the metal oxides alone it was hardly better than predicting no change. Barriers for electrons failed the same check (1.6 eV off, no better than no change), and oxynitrides, the interface's own dipole and the other properties are unchecked.", "properties": {"barrier for holes": {"bar": "missed, with an error in a change of 0.63 eV, where 0.5 was allowed and predicting no change gives 1.03", "least_change_taken_as_resolved": "0.65 eV"}}, "failed": {"barrier for electrons": "an error in a change of 1.63 eV, against a bar of 0.50 and 1.60 for predicting no change"}}, "known_limit": "Against 12 measured cases on GaN and SiC, ten of this method's conduction edges were within about 0.8 eV, as often high as low. MgO's was about 3 eV too low, and that of an oxide of Al and Ti 1.5 eV too high. So a change in the barrier for electrons between insulators was no better than predicting none.", "caveats": ["By our own rule, a cell is partly crystallised if its cations' strongest Bragg peak is over half a perfect crystal's. Glassy ones have 0.15 to 0.4 of it, and some lie between.", "The hybrid's gaps of these glasses can miss those of real films by about 2 eV either way. Silica's is 9.9 eV against a measured 8.9 (Afanas'ev and Stesmans, 2000), and MgO's barriers on GaN are 2.3 eV for holes and 0.1 for electrons, against a measured 1.2 and 2.8 (Supardan and colleagues, 2019)."], "quench_ps": 13.8, "partly_crystallised": false, "density_g_cm3": 6.32, "optical_permittivity_zz": 4.104, "gap_ev": {"r2scan": 2.448, "hse06": 3.397, "dielectric_dependent_pbe0": 4.068, "dielectric_dependent_pbe0_with_vibrations": 3.511}, "cations": {"In": {"anions_around": 5.28, "median_bond_angstrom": 2.159}, "La": {"anions_around": 6.471, "median_bond_angstrom": 2.46}}, "largest_force_left_ev_angstrom": 0.036, "structure_from_learned_potential": {"lattice_angstrom": [[11.785, 0.0, 0.0], [0.0, 11.785, 0.0], [0.0, 0.0, 11.785]], "sites_fractional": [["O", 0.0333, 0.097, 0.1665], ["In", 0.6077, 0.5695, 0.4246], ["In", 0.0385, 0.8452, 0.8396], ["La", 0.8162, 0.4089, 0.1377], ["In", 0.6418, 0.4423, 0.6421], ["O", 0.2042, 0.4622, 0.9811], ["O", 0.1238, 0.8208, 0.6842], ["In", 0.454, 0.7979, 0.3904], ["O", 0.4468, 0.501, 0.9281], ["O", 0.7996, 0.2017, 0.1522], ["In", 0.7582, 0.9137, 0.8299], ["O", 0.2942, 0.661, 0.0858], ["O", 0.1331, 0.8761, 0.4581], ["In", 0.6072, 0.2531, 0.396], ["O", 0.2056, 0.1002, 0.353], ["O", 0.9262, 0.7441, 0.4805], ["O", 0.8843, 0.8119, 0.7405], ["O", 0.9544, 0.6454, 0.1406], ["O", 0.5291, 0.766, 0.15], ["In", 0.8482, 0.3742, 0.8166], ["O", 0.6968, 0.3273, 0.9163], ["O", 0.6284, 0.8386, 0.7138], ["In", 0.3877, 0.6238, 0.6221], ["O", 0.3961, 0.911, 0.9742], ["O", 0.5465, 0.2398, 0.2347], ["O", 0.7731, 0.9376, 0.5542], ["O", 0.0657, 0.4949, 0.4809], ["La", 0.2468, 0.0463, 0.9911], ["O", 0.4277, 0.2097, 0.4463], ["O", 0.9464, 0.2403, 0.8976], ["O", 0.2259, 0.2823, 0.606], ["In", 0.5893, 0.979, 0.6122], ["La", 0.8618, 0.6711, 0.9678], ["La", 0.1109, 0.9386, 0.2816], ["O", 0.4694, 0.9448, 0.4831], ["O", 0.0789, 0.0159, 0.8773], ["O", 0.5022, 0.3409, 0.7023], ["O", 0.0046, 0.3807, 0.704], ["La", 0.2979, 0.914, 0.6271], ["O", 0.6962, 0.5624, 0.043], ["In", 0.0726, 0.4581, 0.2934], ["La", 0.8455, 0.6691, 0.3106], ["O", 0.5928, 0.0047, 0.2132], ["O", 0.0377, 0.2667, 0.3739], ["O", 0.295, 0.1569, 0.1442], ["O", 0.465, 0.0097, 0.7431], ["La", 0.3615, 0.3483, 0.0539], ["In", 0.4991, 0.8513, 0.8413], ["O", 0.0221, 0.3415, 0.1495], ["La", 0.9781, 0.9305, 0.5705], ["In", 0.7891, 0.1424, 0.5903], ["In", 0.1515, 0.2241, 0.2244], ["O", 0.9002, 0.4709, 0.3095], ["O", 0.7895, 0.246, 0.4076], ["In", 0.6549, 0.8806, 0.0933], ["La", 0.8961, 0.3896, 0.5056], ["O", 0.7639, 0.536, 0.521], ["In", 0.6235, 0.1517, 0.1054], ["O", 0.4389, 0.4711, 0.1819], ["O", 0.7658, 0.3102, 0.6633], ["In", 0.6143, 0.4862, 0.9052], ["La", 0.1277, 0.6891, 0.5089], ["O", 0.6532, 0.8045, 0.9325], ["O", 0.9223, 0.0051, 0.3667], ["O", 0.725, 0.0692, 0.7456], ["La", 0.7544, 0.7207, 0.611], ["In", 0.1226, 0.6909, 0.1129], ["O", 0.9632, 0.1478, 0.5897], ["O", 0.8904, 0.8831, 0.9537], ["In", 0.3607, 0.8173, 0.1208], ["O", 0.5674, 0.4018, 0.4782], ["O", 0.3245, 0.49, 0.4983], ["In", 0.1536, 0.44, 0.6231], ["In", 0.3256, 0.5236, 0.3115], ["La", 0.7252, 0.9408, 0.3623], ["In", 0.4004, 0.3374, 0.5552], ["In", 0.9055, 0.1666, 0.2947], ["In", 0.0648, 0.3628, 0.9776], ["O", 0.3808, 0.7503, 0.7586], ["O", 0.2303, 0.3819, 0.2586], ["O", 0.6384, 0.113, 0.505], ["La", 0.0911, 0.1871, 0.7605], ["In", 0.5573, 0.5952, 0.161], ["O", 0.6893, 0.5422, 0.2686], ["O", 0.3262, 0.7463, 0.5121], ["La", 0.2768, 0.6162, 0.8906], ["O", 0.1746, 0.8703, 0.1046], ["O", 0.4635, 0.6322, 0.338], ["O", 0.4918, 0.2007, 0.9907], ["O", 0.0758, 0.6991, 0.9326], ["In", 0.1331, 0.1707, 0.4949], ["O", 0.1612, 0.6195, 0.292], ["O", 0.194, 0.23, 0.9284], ["O", 0.7333, 0.5289, 0.7779], ["O", 0.3433, 0.8883, 0.2805], ["La", 0.4099, 0.0839, 0.3054], ["O", 0.9148, 0.4692, 0.9584], ["O", 0.2295, 0.5757, 0.6943], ["La", 0.5746, 0.1893, 0.8189], ["La", 0.9078, 0.0778, 0.0099], ["O", 0.7021, 0.0345, 0.9916], ["O", 0.5582, 0.6015, 0.6032], ["O", 0.652, 0.7565, 0.4226], ["O", 0.1644, 0.0537, 0.6236], ["O", 0.7827, 0.8274, 0.2048]]}, "structure_after_r2scan": {"lattice_angstrom": [[11.717, 0.087, -0.39], [0.087, 11.897, 0.293], [-0.39, 0.293, 11.783]], "sites_fractional": [["O", 0.0099, 0.0909, 0.1924], ["In", 0.5974, 0.5836, 0.3994], ["In", 0.0514, 0.8354, 0.8191], ["La", 0.8206, 0.4102, 0.1204], ["In", 0.6456, 0.4451, 0.6255], ["O", 0.2219, 0.4363, 0.9806], ["O", 0.1162, 0.7908, 0.6579], ["In", 0.4378, 0.8036, 0.4232], ["O", 0.4678, 0.5101, 0.9707], ["O", 0.7782, 0.2132, 0.1628], ["In", 0.7804, 0.9331, 0.7873], ["O", 0.3, 0.6571, 0.0963], ["O", 0.0602, 0.7995, 0.3771], ["In", 0.6031, 0.2562, 0.4051], ["O", 0.2046, 0.1022, 0.3677], ["O", 0.8378, 0.7854, 0.4639], ["O", 0.8781, 0.7748, 0.7576], ["O", 0.9535, 0.6714, 0.1167], ["O", 0.5465, 0.7515, 0.1413], ["In", 0.8429, 0.3618, 0.819], ["O", 0.6921, 0.3274, 0.9209], ["O", 0.63, 0.8717, 0.6855], ["In", 0.3948, 0.6161, 0.6417], ["O", 0.446, 0.9048, 0.9909], ["O", 0.5209, 0.2317, 0.2483], ["O", 0.8895, 0.0119, 0.6675], ["O", 0.059, 0.4963, 0.5325], ["La", 0.2947, 0.0494, 0.9766], ["O", 0.4629, 0.1964, 0.5041], ["O", 0.9196, 0.214, 0.9038], ["O", 0.2376, 0.2805, 0.6058], ["In", 0.5509, 0.0295, 0.61], ["La", 0.8627, 0.656, 0.9315], ["La", 0.1341, 0.9381, 0.2691], ["O", 0.4247, 0.9586, 0.5046], ["O", 0.1788, 0.9624, 0.8294], ["O", 0.5086, 0.3712, 0.715], ["O", 0.0281, 0.3661, 0.7744], ["La", 0.2837, 0.912, 0.6619], ["O", 0.7051, 0.5573, 0.0215], ["In", 0.0803, 0.441, 0.2669], ["La", 0.859, 0.6889, 0.2837], ["O", 0.5705, 0.9991, 0.214], ["O", 0.0359, 0.2762, 0.3589], ["O", 0.2856, 0.1396, 0.153], ["O", 0.4493, 0.0168, 0.7611], ["La", 0.3701, 0.3416, 0.0921], ["In", 0.5212, 0.8555, 0.8345], ["O", 0.0309, 0.3341, 0.1282], ["La", 0.98, 0.901, 0.539], ["In", 0.8034, 0.1512, 0.5835], ["In", 0.1441, 0.2113, 0.2206], ["O", 0.9146, 0.4838, 0.2919], ["O", 0.7809, 0.2606, 0.4104], ["In", 0.6348, 0.8906, 0.0776], ["La", 0.8945, 0.4033, 0.4897], ["O", 0.7538, 0.5437, 0.5099], ["In", 0.6052, 0.1507, 0.1234], ["O", 0.4617, 0.4664, 0.2087], ["O", 0.7746, 0.3186, 0.6543], ["In", 0.6078, 0.4818, 0.8839], ["La", 0.1537, 0.6559, 0.4895], ["O", 0.6884, 0.8303, 0.9172], ["O", 0.8901, 0.0275, 0.4019], ["O", 0.6871, 0.0947, 0.7238], ["La", 0.7304, 0.7131, 0.6123], ["In", 0.1265, 0.6989, 0.1075], ["O", 0.9763, 0.2222, 0.5844], ["O", 0.9375, 0.9568, 0.8945], ["In", 0.3777, 0.8081, 0.1352], ["O", 0.5552, 0.4109, 0.4654], ["O", 0.3219, 0.5002, 0.4936], ["In", 0.1507, 0.4144, 0.6687], ["In", 0.3327, 0.5208, 0.3082], ["La", 0.7121, 0.9306, 0.3596], ["In", 0.3986, 0.3469, 0.5589], ["In", 0.8934, 0.1732, 0.3061], ["In", 0.0739, 0.3443, 0.9533], ["O", 0.4029, 0.7353, 0.781], ["O", 0.245, 0.3647, 0.262], ["O", 0.6607, 0.0831, 0.481], ["La", 0.0455, 0.1255, 0.7705], ["In", 0.5611, 0.5829, 0.1249], ["O", 0.6943, 0.5692, 0.258], ["O", 0.3199, 0.7504, 0.5397], ["La", 0.2826, 0.605, 0.9034], ["O", 0.1895, 0.8687, 0.1022], ["O", 0.4383, 0.6543, 0.3375], ["O", 0.466, 0.1948, 0.998], ["O", 0.0875, 0.6932, 0.9247], ["In", 0.1277, 0.1827, 0.5005], ["O", 0.162, 0.5962, 0.2814], ["O", 0.1677, 0.1925, 0.9211], ["O", 0.7323, 0.5277, 0.771], ["O", 0.3454, 0.8922, 0.2846], ["La", 0.403, 0.083, 0.3304], ["O", 0.9153, 0.4606, 0.9528], ["O", 0.2574, 0.5419, 0.7154], ["La", 0.5689, 0.1931, 0.8354], ["La", 0.8777, 0.0743, 0.0316], ["O", 0.6769, 0.0573, 0.9959], ["O", 0.5556, 0.6042, 0.5956], ["O", 0.6133, 0.7741, 0.4349], ["O", 0.135, 0.031, 0.5948], ["O", 0.7848, 0.863, 0.1912]]}, "run_times": ["r²SCAN and HSE06 on the channel's crystal in our DFT code (4 atoms): 11 s on 16 vCPUs (Intel Xeon).", "melt, quench and vibrations of the glass with PET-MAD, 6 runs (105 atoms): 1,956 to 1,993 s each on 4 vCPUs (AMD EPYC).", "r²SCAN relaxation of the glass in our DFT code, 6 runs (105 atoms): 412 to 1,468 s each on 16 vCPUs (Intel Xeon).", "levels of the glass in our DFT code, once with HSE06 and twice with dielectric-dependent PBE0, 6 runs (105 atoms): 427 to 1,311 s each on 16 vCPUs (Intel Xeon).", "melt and quench of the insulator on the channel with PET-MAD, 10 runs (287 atoms): 978 to 1,679 s each on 16 vCPUs (AMD EPYC).", "r²SCAN relaxation of the stack in our DFT code, 10 runs (377 atoms): 494 to 1,819 s each on 16 vCPUs (Intel Xeon)."]}